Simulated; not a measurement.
{"material": "amorphous Sn₀.₈Ga₀.₂O₁.₉ on GaN", "family": "amorphous insulators on GaN and silicon carbide", "design": {"channel": "GaN", "host": "Sn", "guest": "Ga", "share": 0.2, "nitrogen": 0}, "what": "one periodic stack of amorphous Sn₀.₈Ga₀.₂O₁.₉ and GaN(0001), with two interfaces", "formula": "Ga128Sn32H18N120O85", "method": "Quenched from the melt with the learned potential PET-MAD, and partly relaxed in r²SCAN with the channel's inner planes held. The barriers use this stack's line-up, HSE06 edges for the channel, and dielectric-dependent PBE0 edges for the vibrating glass. The channel is two mirrored halves, whose backs are capped with hydrogen and face each other across a gap.", "check_against_measurements": {"summary": "Barriers for holes were compared with 18 photoemission values from three groups, mostly of simple oxides on GaN. A change of insulator within one group's values was 0.63 eV off, against 1.03 eV for predicting no change, but among the metal oxides alone it was hardly better than predicting no change. Barriers for electrons failed the same check (1.6 eV off, no better than no change), and oxynitrides, the interface's own dipole and the other properties are unchecked.", "properties": {"barrier for holes": {"bar": "missed, with an error in a change of 0.63 eV, where 0.5 was allowed and predicting no change gives 1.03", "least_change_taken_as_resolved": "0.65 eV"}}, "failed": {"barrier for electrons": "an error in a change of 1.63 eV, against a bar of 0.50 and 1.60 for predicting no change"}}, "caveats": ["The hybrid's gaps of these glasses can miss those of real films by about 2 eV either way. Silica's is 9.9 eV against a measured 8.9 (Afanas'ev and Stesmans, 2000), and MgO's barriers on GaN are 2.3 eV for holes and 0.1 for electrons, against a measured 1.2 and 2.8 (Supardan and colleagues, 2019)."], "caution": "Some of these results are doubtful; see the notes after them.", "quench_ps": 13.8, "barriers_ev": {"electrons": -0.791, "holes": 0.699}, "r2scan_gap_at_one_k_point_ev": 1.764, "largest_force_left_ev_angstrom": 0.064, "structure_from_learned_potential": {"lattice_angstrom": [[9.567, 5.524, 0.0], [-9.567, 5.524, 0.0], [0.0, 0.0, 46.287]], "sites_fractional": [["Ga", 0.0017, 0.5011, 0.6059], ["Ga", 0.1659, 0.8347, 0.6059], ["Ga", 0.9975, 0.9971, 0.6084], ["Ga", 0.1614, 0.3289, 0.608], ["Ga", 0.3357, 0.6621, 0.6073], ["Ga", 0.3392, 0.1659, 0.606], ["Ga", 0.4974, 0.4929, 0.604], ["Ga", 0.6636, 0.8267, 0.6067], ["Ga", 0.4971, 0.9972, 0.6041], ["Ga", 0.6717, 0.3371, 0.6039], ["Ga", 0.834, 0.6669, 0.6052], ["Ga", 0.8267, 0.1608, 0.6062], ["N", 0.171, 0.6684, 0.5934], ["N", 0.3318, 0.998, 0.5913], ["N", 0.1676, 0.1642, 0.5945], ["N", 0.3284, 0.4929, 0.5922], ["N", 0.4986, 0.8293, 0.5921], ["N", 0.5016, 0.3302, 0.5908], ["N", 0.6636, 0.6626, 0.5919], ["N", 0.8309, 0.9952, 0.593], ["N", 0.6645, 0.1652, 0.5918], ["N", 0.8389, 0.5033, 0.5909], ["N", 0.0007, 0.8357, 0.5919], ["N", 0.995, 0.3293, 0.5927], ["Ga", 0.1677, 0.6672, 0.5507], ["Ga", 0.3328, 0.9997, 0.5497], ["Ga", 0.1665, 0.1663, 0.5513], ["Ga", 0.332, 0.4988, 0.5503], ["Ga", 0.4997, 0.8321, 0.5502], ["Ga", 0.4999, 0.3327, 0.5493], ["Ga", 0.6665, 0.6666, 0.55], ["Ga", 0.8332, 0.999, 0.5506], ["Ga", 0.6668, 0.1665, 0.5498], ["Ga", 0.8347, 0.501, 0.5495], ["Ga", 0.0003, 0.8343, 0.5502], ["Ga", 0.9994, 0.3328, 0.5505], ["N", 0.0, 0.5, 0.5362], ["N", 0.1667, 0.8333, 0.5362], ["N", 0.0, 0.0, 0.5362], ["N", 0.1667, 0.3333, 0.5362], ["N", 0.3333, 0.6667, 0.5362], ["N", 0.3333, 0.1667, 0.5362], ["N", 0.5, 0.5, 0.5362], ["N", 0.6667, 0.8333, 0.5362], ["N", 0.5, 0.0, 0.5362], ["N", 0.6667, 0.3333, 0.5362], ["N", 0.8333, 0.6667, 0.5362], ["N", 0.8333, 0.1667, 0.5362], ["Ga", 0.0, 0.5, 0.4939], ["Ga", 0.1667, 0.8333, 0.4939], ["Ga", 0.0, 0.0, 0.4939], ["Ga", 0.1667, 0.3333, 0.4939], ["Ga", 0.3333, 0.6667, 0.4939], ["Ga", 0.3333, 0.1667, 0.4939], ["Ga", 0.5, 0.5, 0.4939], ["Ga", 0.6667, 0.8333, 0.4939], ["Ga", 0.5, 0.0, 0.4939], ["Ga", 0.6667, 0.3333, 0.4939], ["Ga", 0.8333, 0.6667, 0.4939], ["Ga", 0.8333, 0.1667, 0.4939], ["N", 0.1667, 0.6667, 0.4801], ["N", 0.3333, 1.0, 0.4801], ["N", 0.1667, 0.1667, 0.4801], ["N", 0.3333, 0.5, 0.4801], ["N", 0.5, 0.8333, 0.4801], ["N", 0.5, 0.3333, 0.4801], ["N", 0.6667, 0.6667, 0.4801], ["N", 0.8333, 1.0, 0.4801], ["N", 0.6667, 0.1667, 0.4801], ["N", 0.8333, 0.5, 0.4801], ["N", 0.0, 0.8333, 0.4801], ["N", 1.0, 0.3333, 0.4801], ["Ga", 0.1667, 0.6667, 0.4378], ["Ga", 0.3333, 1.0, 0.4378], ["Ga", 0.1667, 0.1667, 0.4378], ["Ga", 0.3333, 0.5, 0.4378], ["Ga", 0.5, 0.8333, 0.4378], ["Ga", 0.5, 0.3333, 0.4378], ["Ga", 0.6667, 0.6667, 0.4378], ["Ga", 0.8333, 1.0, 0.4378], ["Ga", 0.6667, 0.1667, 0.4378], ["Ga", 0.8333, 0.5, 0.4378], ["Ga", 0.0, 0.8333, 0.4378], ["Ga", 1.0, 0.3333, 0.4378], ["N", 0.0, 0.5, 0.424], ["N", 0.1667, 0.8333, 0.424], ["N", 0.0, 0.0, 0.424], ["N", 0.1667, 0.3333, 0.424], ["N", 0.3333, 0.6667, 0.424], ["N", 0.3333, 0.1667, 0.424], ["N", 0.5, 0.5, 0.424], ["N", 0.6667, 0.8333, 0.424], ["N", 0.5, 0.0, 0.424], ["N", 0.6667, 0.3333, 0.424], ["N", 0.8333, 0.6667, 0.424], ["N", 0.8333, 0.1667, 0.424], ["Ga", 0.0, 0.5, 0.3817], ["Ga", 0.1667, 0.8333, 0.3817], ["Ga", 0.0, 0.0, 0.3817], ["Ga", 0.1667, 0.3333, 0.3817], ["Ga", 0.3333, 0.6667, 0.3817], ["Ga", 0.3333, 0.1667, 0.3817], ["Ga", 0.5, 0.5, 0.3817], ["Ga", 0.6667, 0.8333, 0.3817], ["Ga", 0.5, 0.0, 0.3817], ["Ga", 0.6667, 0.3333, 0.3817], ["Ga", 0.8333, 0.6667, 0.3817], ["Ga", 0.8333, 0.1667, 0.3817], ["N", 0.1667, 0.6667, 0.3679], ["N", 0.3333, 1.0, 0.3679], ["N", 0.1667, 0.1667, 0.3679], ["N", 0.3333, 0.5, 0.3679], ["N", 0.5, 0.8333, 0.3679], ["N", 0.5, 0.3333, 0.3679], ["N", 0.6667, 0.6667, 0.3679], ["N", 0.8333, 1.0, 0.3679], ["N", 0.6667, 0.1667, 0.3679], ["N", 0.8333, 0.5, 0.3679], ["N", 0.0, 0.8333, 0.3679], ["N", 1.0, 0.3333, 0.3679], ["H", 0.3333, 1.0, 0.3459], ["H", 0.1667, 0.1667, 0.3459], ["H", 0.3333, 0.5, 0.3459], ["H", 0.5, 0.8333, 0.3459], ["H", 0.6667, 0.6667, 0.3459], ["H", 0.6667, 0.1667, 0.3459], ["H", 0.8333, 0.5, 0.3459], ["H", 0.0, 0.8333, 0.3459], ["H", 1.0, 0.3333, 0.3459], ["Ga", 0.9989, 0.498, 0.0004], ["Ga", 0.1642, 0.8319, 0.9989], ["Ga", 0.0024, 0.9977, 0.9982], ["Ga", 0.1664, 0.3337, 0.9998], ["Ga", 0.3296, 0.6644, 0.9993], ["Ga", 0.3321, 0.1671, 0.9997], ["Ga", 0.4985, 0.4999, 0.0006], ["Ga", 0.6664, 0.8314, 0.0008], ["Ga", 0.5009, 0.9985, 0.0001], ["Ga", 0.6654, 0.333, 0.9993], ["Ga", 0.8324, 0.6598, 0.0025], ["Ga", 0.8317, 0.1652, 0.9995], ["N", 0.1643, 0.6664, 0.0139], ["N", 0.3334, 0.9999, 0.013], ["N", 0.1667, 0.1671, 0.0137], ["N", 0.3325, 0.501, 0.0142], ["N", 0.498, 0.8306, 0.0135], ["N", 0.4995, 0.3331, 0.0136], ["N", 0.6649, 0.6658, 0.0147], ["N", 0.8348, 0.9994, 0.0129], ["N", 0.6649, 0.1648, 0.014], ["N", 0.8323, 0.4918, 0.0153], ["N", 0.9991, 0.8306, 0.014], ["N", 0.9987, 0.3298, 0.0137], ["Ga", 0.1663, 0.6669, 0.0558], ["Ga", 0.3334, 0.0001, 0.0555], ["Ga", 0.1666, 0.1668, 0.0556], ["Ga", 0.3332, 0.5004, 0.056], ["Ga", 0.4995, 0.8327, 0.0558], ["Ga", 0.5003, 0.3333, 0.0558], ["Ga", 0.6662, 0.6665, 0.0564], ["Ga", 0.8342, 0.0003, 0.0554], ["Ga", 0.6667, 0.1667, 0.0558], ["Ga", 0.8332, 0.4982, 0.0566], ["Ga", 0.0005, 0.8335, 0.0558], ["Ga", 0.9998, 0.3327, 0.0558], ["N", 0.0, 0.5, 0.0699], ["N", 0.1667, 0.8333, 0.0699], ["N", 0.0, 0.0, 0.0699], ["N", 0.1667, 0.3333, 0.0699], ["N", 0.3333, 0.6667, 0.0699], ["N", 0.3333, 0.1667, 0.0699], ["N", 0.5, 0.5, 0.0699], ["N", 0.6667, 0.8333, 0.0699], ["N", 0.5, 0.0, 0.0699], ["N", 0.6667, 0.3333, 0.0699], ["N", 0.8333, 0.6667, 0.0699], ["N", 0.8333, 0.1667, 0.0699], ["Ga", 0.0, 0.5, 0.1122], ["Ga", 0.1667, 0.8333, 0.1122], ["Ga", 0.0, 0.0, 0.1122], ["Ga", 0.1667, 0.3333, 0.1122], ["Ga", 0.3333, 0.6667, 0.1122], ["Ga", 0.3333, 0.1667, 0.1122], ["Ga", 0.5, 0.5, 0.1122], ["Ga", 0.6667, 0.8333, 0.1122], ["Ga", 0.5, 0.0, 0.1122], ["Ga", 0.6667, 0.3333, 0.1122], ["Ga", 0.8333, 0.6667, 0.1122], ["Ga", 0.8333, 0.1667, 0.1122], ["N", 0.1667, 0.6667, 0.1261], ["N", 0.3333, 1.0, 0.1261], ["N", 0.1667, 0.1667, 0.1261], ["N", 0.3333, 0.5, 0.1261], ["N", 0.5, 0.8333, 0.1261], ["N", 0.5, 0.3333, 0.1261], ["N", 0.6667, 0.6667, 0.1261], ["N", 0.8333, 1.0, 0.1261], ["N", 0.6667, 0.1667, 0.1261], ["N", 0.8333, 0.5, 0.1261], ["N", 0.0, 0.8333, 0.1261], ["N", 1.0, 0.3333, 0.1261], ["Ga", 0.1667, 0.6667, 0.1683], ["Ga", 0.3333, 1.0, 0.1683], ["Ga", 0.1667, 0.1667, 0.1683], ["Ga", 0.3333, 0.5, 0.1683], ["Ga", 0.5, 0.8333, 0.1683], ["Ga", 0.5, 0.3333, 0.1683], ["Ga", 0.6667, 0.6667, 0.1683], ["Ga", 0.8333, 1.0, 0.1683], ["Ga", 0.6667, 0.1667, 0.1683], ["Ga", 0.8333, 0.5, 0.1683], ["Ga", 0.0, 0.8333, 0.1683], ["Ga", 1.0, 0.3333, 0.1683], ["N", 0.0, 0.5, 0.1822], ["N", 0.1667, 0.8333, 0.1822], ["N", 0.0, 0.0, 0.1822], ["N", 0.1667, 0.3333, 0.1822], ["N", 0.3333, 0.6667, 0.1822], ["N", 0.3333, 0.1667, 0.1822], ["N", 0.5, 0.5, 0.1822], ["N", 0.6667, 0.8333, 0.1822], ["N", 0.5, 0.0, 0.1822], ["N", 0.6667, 0.3333, 0.1822], ["N", 0.8333, 0.6667, 0.1822], ["N", 0.8333, 0.1667, 0.1822], ["Ga", 0.0, 0.5, 0.2244], ["Ga", 0.1667, 0.8333, 0.2244], ["Ga", 0.0, 0.0, 0.2244], ["Ga", 0.1667, 0.3333, 0.2244], ["Ga", 0.3333, 0.6667, 0.2244], ["Ga", 0.3333, 0.1667, 0.2244], ["Ga", 0.5, 0.5, 0.2244], ["Ga", 0.6667, 0.8333, 0.2244], ["Ga", 0.5, 0.0, 0.2244], ["Ga", 0.6667, 0.3333, 0.2244], ["Ga", 0.8333, 0.6667, 0.2244], ["Ga", 0.8333, 0.1667, 0.2244], ["N", 0.1667, 0.6667, 0.2383], ["N", 0.3333, 1.0, 0.2383], ["N", 0.1667, 0.1667, 0.2383], ["N", 0.3333, 0.5, 0.2383], ["N", 0.5, 0.8333, 0.2383], ["N", 0.5, 0.3333, 0.2383], ["N", 0.6667, 0.6667, 0.2383], ["N", 0.8333, 1.0, 0.2383], ["N", 0.6667, 0.1667, 0.2383], ["N", 0.8333, 0.5, 0.2383], ["N", 0.0, 0.8333, 0.2383], ["N", 1.0, 0.3333, 0.2383], ["H", 0.3333, 1.0, 0.2603], ["H", 0.1667, 0.1667, 0.2603], ["H", 0.3333, 0.5, 0.2603], ["H", 0.5, 0.8333, 0.2603], ["H", 0.6667, 0.6667, 0.2603], ["H", 0.6667, 0.1667, 0.2603], ["H", 0.8333, 0.5, 0.2603], ["H", 0.0, 0.8333, 0.2603], ["H", 1.0, 0.3333, 0.2603], ["O", 0.6526, 0.3025, 0.9593], ["Sn", 0.3254, 0.8274, 0.9343], ["Sn", 0.259, 0.2813, 0.7152], ["O", 0.7231, 0.4622, 0.8127], ["Ga", 0.0896, 0.5241, 0.8198], ["O", 0.833, 0.4787, 0.9061], ["O", 0.8621, 0.6956, 0.8628], ["O", 0.4431, 0.4788, 0.8636], ["O", 0.5311, 0.7678, 0.6984], ["O", 0.8357, 0.6832, 0.6437], ["O", 0.679, 0.3184, 0.6963], ["O", 0.0221, 0.5957, 0.8501], ["O", 0.576, 0.9177, 0.7432], ["Sn", 0.0031, 0.1916, 0.8948], ["Ga", 0.682, 0.197, 0.8733], ["O", 0.2779, 0.3234, 0.7557], ["Sn", 0.6047, 0.9545, 0.6705], ["O", 0.0049, 0.3492, 0.9164], ["Sn", 0.833, 0.345, 0.9362], ["Sn", 0.9083, 0.6516, 0.8224], ["O", 0.5039, 0.5794, 0.8052], ["Sn", 0.3312, 0.3499, 0.9355], ["O", 0.5052, 0.9844, 0.9592], ["O", 0.4707, 0.311, 0.9138], ["O", 0.3153, 0.4588, 0.6925], ["O", 0.3502, 0.6337, 0.753], ["O", 0.0829, 0.8729, 0.8954], ["Sn", 0.1524, 0.9921, 0.9319], ["O", 0.5207, 0.87, 0.7996], ["O", 0.3434, 0.0533, 0.8004], ["Ga", 0.1604, 0.5045, 0.9367], ["Ga", 0.5574, 0.4254, 0.8828], ["Sn", 0.3701, 0.7809, 0.7266], ["O", 0.7928, 0.5988, 0.966], ["O", 0.3389, 0.6221, 0.6467], ["O", 0.8089, 0.162, 0.9594], ["O", 0.7717, 0.0215, 0.6962], ["O", 0.6477, 0.1873, 0.8007], ["O", 0.1414, 0.0281, 0.758], ["Sn", 0.9955, 0.6593, 0.8914], ["Sn", 0.1689, 0.5014, 0.6731], ["Sn", 0.8537, 0.4268, 0.6746], ["O", 0.4085, 0.7217, 0.8524], ["O", 0.1796, 0.8503, 0.9589], ["O", 0.6007, 0.3087, 0.8611], ["Sn", 0.5079, 0.2218, 0.8211], ["Sn", 0.3839, 0.6563, 0.7947], ["Ga", 0.1278, 0.8821, 0.7356], ["O", 0.0676, 0.8404, 0.806], ["O", 0.3005, 0.6648, 0.9599], ["O", 0.7924, 0.1275, 0.6459], ["O", 0.3758, 0.2056, 0.6978], ["O", 0.9815, 0.9972, 0.6492], ["O", 0.3482, 0.0133, 0.9186], ["O", 0.8094, 0.222, 0.7576], ["O", 0.8326, 0.0123, 0.9112], ["Sn", 0.2641, 0.1868, 0.7861], ["Sn", 0.6881, 0.6591, 0.9428], ["O", 0.0177, 0.5178, 0.6459], ["O", 0.9757, 0.3478, 0.6891], ["Sn", 0.6886, 0.0407, 0.7777], ["O", 0.3388, 0.1814, 0.9592], ["O", 0.2619, 0.8523, 0.7518], ["O", 0.6595, 0.1696, 0.9137], ["O", 0.4417, 0.9534, 0.6972], ["Sn", 0.955, 0.1555, 0.6725], ["O", 0.9777, 0.5589, 0.7919], ["Sn", 0.5013, 0.612, 0.671], ["Sn", 0.3236, 0.0028, 0.6719], ["Sn", 0.9718, 0.8209, 0.6701], ["Sn", 0.5834, 0.9018, 0.8415], ["O", 0.4863, 0.3181, 0.7847], ["O", 0.9463, 0.3341, 0.8127], ["O", 0.6639, 0.8129, 0.8683], ["O", 0.8224, 0.9625, 0.7613], ["O", 0.6002, 0.5242, 0.6937], ["O", 0.6532, 0.6654, 0.7458], ["Sn", 0.7114, 0.8585, 0.7265], ["Sn", 0.5402, 0.3409, 0.6717], ["O", 0.9472, 0.7728, 0.7474], ["O", 0.1686, 0.1784, 0.9135], ["O", 0.3928, 0.1713, 0.6447], ["O", 0.0224, 0.999, 0.9598], ["O", 0.4762, 0.9783, 0.6437], ["O", 0.6982, 0.3729, 0.6427], ["Sn", 0.4659, 0.6536, 0.8867], ["O", 0.5989, 0.5913, 0.9041], ["O", 0.2423, 0.7116, 0.8074], ["O", 0.4966, 0.5067, 0.9603], ["O", 0.3095, 0.5021, 0.9126], ["O", 0.8567, 0.7726, 0.9198], ["O", 0.1887, 0.3654, 0.9605], ["O", 0.4962, 0.8305, 0.9131], ["O", 0.1648, 0.6613, 0.912], ["Sn", 0.78, 0.6154, 0.7228], ["O", 0.1205, 0.316, 0.6473], ["O", 0.0524, 0.1069, 0.8019], ["O", 0.5437, 0.0517, 0.8527], ["O", 0.2339, 0.4787, 0.8152], ["O", 0.2177, 0.665, 0.6983], ["O", 0.1444, 0.9201, 0.6969], ["Ga", 0.2911, 0.386, 0.8405], ["O", 0.9705, 0.0393, 0.8632], ["Sn", 0.8115, 0.368, 0.7832], ["Sn", 0.9525, 0.9084, 0.7815], ["Ga", 0.4962, 0.1769, 0.9354], ["O", 0.8218, 0.7983, 0.6997], ["O", 0.7673, 0.0171, 0.8172], ["Sn", 0.6723, 0.9869, 0.9356], ["O", 0.6666, 0.8228, 0.96], ["O", 0.7994, 0.728, 0.8003], ["O", 0.4871, 0.4632, 0.6436], ["O", 0.6249, 0.8035, 0.6464], ["O", 0.7358, 0.4758, 0.7549], ["O", 0.0709, 0.1475, 0.7034], ["O", 0.8457, 0.1972, 0.8673], ["Ga", 0.2393, 0.8635, 0.7936], ["Sn", 0.6272, 0.5357, 0.7831], ["O", 0.9972, 0.4824, 0.9608], ["Sn", 0.8555, 0.8581, 0.8829], ["Sn", 0.9533, 0.173, 0.8312], ["O", 0.1611, 0.8693, 0.6452], ["O", 0.1167, 0.304, 0.8586], ["O", 0.9162, 0.6151, 0.6937], ["O", 0.323, 0.2452, 0.8285]]}, "structure_after_r2scan": {"lattice_angstrom": [[9.567, 5.524, 0.0], [-9.567, 5.524, 0.0], [0.0, 0.0, 46.287]], "sites_fractional": [["Ga", 0.0025, 0.5029, 0.6048], ["Ga", 0.1638, 0.8341, 0.6054], ["Ga", 0.9975, 0.9994, 0.6086], ["Ga", 0.1613, 0.3312, 0.6083], ["Ga", 0.3349, 0.664, 0.6062], ["Ga", 0.3387, 0.1667, 0.6074], ["Ga", 0.4963, 0.4938, 0.6043], ["Ga", 0.6636, 0.8291, 0.6063], ["Ga", 0.4959, 0.9964, 0.6036], ["Ga", 0.6692, 0.3352, 0.6052], ["Ga", 0.8334, 0.6665, 0.606], ["Ga", 0.8265, 0.1621, 0.6059], ["N", 0.171, 0.6699, 0.5924], ["N", 0.3309, 0.9995, 0.5917], ["N", 0.168, 0.1662, 0.5949], ["N", 0.3281, 0.4942, 0.5922], ["N", 0.4987, 0.83, 0.5916], ["N", 0.501, 0.3305, 0.5916], ["N", 0.6642, 0.6636, 0.5925], ["N", 0.8312, 0.9971, 0.5929], ["N", 0.6634, 0.1654, 0.592], ["N", 0.8355, 0.5013, 0.5916], ["N", 0.9982, 0.8357, 0.5922], ["N", 0.995, 0.3304, 0.5926], ["Ga", 0.1679, 0.6677, 0.5501], ["Ga", 0.3327, 0.0003, 0.5498], ["Ga", 0.1669, 0.1666, 0.5514], ["Ga", 0.3319, 0.4988, 0.5502], ["Ga", 0.4998, 0.8324, 0.5498], ["Ga", 0.4999, 0.3325, 0.5498], ["Ga", 0.6667, 0.6667, 0.5502], ["Ga", 0.8334, 0.9993, 0.5505], ["Ga", 0.6667, 0.167, 0.5498], ["Ga", 0.8338, 0.5006, 0.5498], ["Ga", 0.9996, 0.8342, 0.5503], ["Ga", 0.9995, 0.3328, 0.5503], ["N", 0.0, 0.5, 0.5362], ["N", 0.1667, 0.8333, 0.5362], ["N", 0.0, 0.0, 0.5362], ["N", 0.1667, 0.3333, 0.5362], ["N", 0.3333, 0.6667, 0.5362], ["N", 0.3333, 0.1667, 0.5362], ["N", 0.5, 0.5, 0.5362], ["N", 0.6667, 0.8333, 0.5362], ["N", 0.5, 0.0, 0.5362], ["N", 0.6667, 0.3333, 0.5362], ["N", 0.8333, 0.6667, 0.5362], ["N", 0.8333, 0.1667, 0.5362], ["Ga", 0.0, 0.5, 0.4939], ["Ga", 0.1667, 0.8333, 0.4939], ["Ga", 0.0, 0.0, 0.4939], ["Ga", 0.1667, 0.3333, 0.4939], ["Ga", 0.3333, 0.6667, 0.4939], ["Ga", 0.3333, 0.1667, 0.4939], ["Ga", 0.5, 0.5, 0.4939], ["Ga", 0.6667, 0.8333, 0.4939], ["Ga", 0.5, 0.0, 0.4939], ["Ga", 0.6667, 0.3333, 0.4939], ["Ga", 0.8333, 0.6667, 0.4939], ["Ga", 0.8333, 0.1667, 0.4939], ["N", 0.1667, 0.6667, 0.4801], ["N", 0.3333, 1.0, 0.4801], ["N", 0.1667, 0.1667, 0.4801], ["N", 0.3333, 0.5, 0.4801], ["N", 0.5, 0.8333, 0.4801], ["N", 0.5, 0.3333, 0.4801], ["N", 0.6667, 0.6667, 0.4801], ["N", 0.8333, 1.0, 0.4801], ["N", 0.6667, 0.1667, 0.4801], ["N", 0.8333, 0.5, 0.4801], ["N", 0.0, 0.8333, 0.4801], ["N", 1.0, 0.3333, 0.4801], ["Ga", 0.1667, 0.6667, 0.4378], ["Ga", 0.3333, 1.0, 0.4378], ["Ga", 0.1667, 0.1667, 0.4378], ["Ga", 0.3333, 0.5, 0.4378], ["Ga", 0.5, 0.8333, 0.4378], ["Ga", 0.5, 0.3333, 0.4378], ["Ga", 0.6667, 0.6667, 0.4378], ["Ga", 0.8333, 1.0, 0.4378], ["Ga", 0.6667, 0.1667, 0.4378], ["Ga", 0.8333, 0.5, 0.4378], ["Ga", 0.0, 0.8333, 0.4378], ["Ga", 1.0, 0.3333, 0.4378], ["N", 0.0, 0.5, 0.424], ["N", 0.1667, 0.8333, 0.424], ["N", 0.0, 0.0, 0.424], ["N", 0.1667, 0.3333, 0.424], ["N", 0.3333, 0.6667, 0.424], ["N", 0.3333, 0.1667, 0.424], ["N", 0.5, 0.5, 0.424], ["N", 0.6667, 0.8333, 0.424], ["N", 0.5, 0.0, 0.424], ["N", 0.6667, 0.3333, 0.424], ["N", 0.8333, 0.6667, 0.424], ["N", 0.8333, 0.1667, 0.424], ["Ga", 0.0, 0.5, 0.3817], ["Ga", 0.1667, 0.8333, 0.3817], ["Ga", 0.0, 0.0, 0.3817], ["Ga", 0.1667, 0.3333, 0.3817], ["Ga", 0.3333, 0.6667, 0.3817], ["Ga", 0.3333, 0.1667, 0.3817], ["Ga", 0.5, 0.5, 0.3817], ["Ga", 0.6667, 0.8333, 0.3817], ["Ga", 0.5, 0.0, 0.3817], ["Ga", 0.6667, 0.3333, 0.3817], ["Ga", 0.8333, 0.6667, 0.3817], ["Ga", 0.8333, 0.1667, 0.3817], ["N", 0.1667, 0.6667, 0.3679], ["N", 0.3333, 1.0, 0.3679], ["N", 0.1667, 0.1667, 0.3679], ["N", 0.3333, 0.5, 0.3679], ["N", 0.5, 0.8333, 0.3679], ["N", 0.5, 0.3333, 0.3679], ["N", 0.6667, 0.6667, 0.3679], ["N", 0.8333, 1.0, 0.3679], ["N", 0.6667, 0.1667, 0.3679], ["N", 0.8333, 0.5, 0.3679], ["N", 0.0, 0.8333, 0.3679], ["N", 1.0, 0.3333, 0.3679], ["H", 0.3333, 1.0, 0.3459], ["H", 0.1667, 0.1667, 0.3459], ["H", 0.3333, 0.5, 0.3459], ["H", 0.5, 0.8333, 0.3459], ["H", 0.6667, 0.6667, 0.3459], ["H", 0.6667, 0.1667, 0.3459], ["H", 0.8333, 0.5, 0.3459], ["H", 0.0, 0.8333, 0.3459], ["H", 1.0, 0.3333, 0.3459], ["Ga", 0.0013, 0.5014, 0.0007], ["Ga", 0.1667, 0.8355, 0.999], ["Ga", 0.0048, 0.0011, 0.9983], ["Ga", 0.1689, 0.3371, 0.9998], ["Ga", 0.3319, 0.6679, 0.9994], ["Ga", 0.3343, 0.1705, 0.9997], ["Ga", 0.5009, 0.5032, 0.0008], ["Ga", 0.6687, 0.8349, 0.0009], ["Ga", 0.503, 0.0013, 0.0003], ["Ga", 0.667, 0.3349, 0.9996], ["Ga", 0.8351, 0.663, 0.0025], ["Ga", 0.8343, 0.1689, 0.9996], ["N", 0.1667, 0.6698, 0.0138], ["N", 0.336, 0.0034, 0.013], ["N", 0.1691, 0.1706, 0.0136], ["N", 0.335, 0.5043, 0.0142], ["N", 0.5004, 0.8334, 0.0136], ["N", 0.5017, 0.336, 0.0136], ["N", 0.6676, 0.6689, 0.0145], ["N", 0.8371, 0.0027, 0.0128], ["N", 0.6671, 0.1675, 0.014], ["N", 0.8338, 0.4947, 0.0151], ["N", 0.0016, 0.8338, 0.0139], ["N", 0.0013, 0.3332, 0.0137], ["Ga", 0.1666, 0.6674, 0.0558], ["Ga", 0.3337, 0.0005, 0.0556], ["Ga", 0.1669, 0.1674, 0.0556], ["Ga", 0.3334, 0.5008, 0.056], ["Ga", 0.4997, 0.833, 0.0559], ["Ga", 0.5004, 0.3335, 0.0558], ["Ga", 0.6665, 0.667, 0.0564], ["Ga", 0.8346, 0.0009, 0.0555], ["Ga", 0.6668, 0.167, 0.0559], ["Ga", 0.8333, 0.4985, 0.0566], ["Ga", 0.0009, 0.834, 0.0559], ["Ga", 0.0002, 0.3331, 0.0558], ["N", 0.0, 0.5, 0.0699], ["N", 0.1667, 0.8333, 0.0699], ["N", 0.0, 0.0, 0.0699], ["N", 0.1667, 0.3333, 0.0699], ["N", 0.3333, 0.6667, 0.0699], ["N", 0.3333, 0.1667, 0.0699], ["N", 0.5, 0.5, 0.0699], ["N", 0.6667, 0.8333, 0.0699], ["N", 0.5, 0.0, 0.0699], ["N", 0.6667, 0.3333, 0.0699], ["N", 0.8333, 0.6667, 0.0699], ["N", 0.8333, 0.1667, 0.0699], ["Ga", 0.0, 0.5, 0.1122], ["Ga", 0.1667, 0.8333, 0.1122], ["Ga", 0.0, 0.0, 0.1122], ["Ga", 0.1667, 0.3333, 0.1122], ["Ga", 0.3333, 0.6667, 0.1122], ["Ga", 0.3333, 0.1667, 0.1122], ["Ga", 0.5, 0.5, 0.1122], ["Ga", 0.6667, 0.8333, 0.1122], ["Ga", 0.5, 0.0, 0.1122], ["Ga", 0.6667, 0.3333, 0.1122], ["Ga", 0.8333, 0.6667, 0.1122], ["Ga", 0.8333, 0.1667, 0.1122], ["N", 0.1667, 0.6667, 0.1261], ["N", 0.3333, 1.0, 0.1261], ["N", 0.1667, 0.1667, 0.1261], ["N", 0.3333, 0.5, 0.1261], ["N", 0.5, 0.8333, 0.1261], ["N", 0.5, 0.3333, 0.1261], ["N", 0.6667, 0.6667, 0.1261], ["N", 0.8333, 1.0, 0.1261], ["N", 0.6667, 0.1667, 0.1261], ["N", 0.8333, 0.5, 0.1261], ["N", 0.0, 0.8333, 0.1261], ["N", 1.0, 0.3333, 0.1261], ["Ga", 0.1667, 0.6667, 0.1683], ["Ga", 0.3333, 1.0, 0.1683], ["Ga", 0.1667, 0.1667, 0.1683], ["Ga", 0.3333, 0.5, 0.1683], ["Ga", 0.5, 0.8333, 0.1683], ["Ga", 0.5, 0.3333, 0.1683], ["Ga", 0.6667, 0.6667, 0.1683], ["Ga", 0.8333, 1.0, 0.1683], ["Ga", 0.6667, 0.1667, 0.1683], ["Ga", 0.8333, 0.5, 0.1683], ["Ga", 0.0, 0.8333, 0.1683], ["Ga", 1.0, 0.3333, 0.1683], ["N", 0.0, 0.5, 0.1822], ["N", 0.1667, 0.8333, 0.1822], ["N", 0.0, 0.0, 0.1822], ["N", 0.1667, 0.3333, 0.1822], ["N", 0.3333, 0.6667, 0.1822], ["N", 0.3333, 0.1667, 0.1822], ["N", 0.5, 0.5, 0.1822], ["N", 0.6667, 0.8333, 0.1822], ["N", 0.5, 0.0, 0.1822], ["N", 0.6667, 0.3333, 0.1822], ["N", 0.8333, 0.6667, 0.1822], ["N", 0.8333, 0.1667, 0.1822], ["Ga", 0.0, 0.5, 0.2244], ["Ga", 0.1667, 0.8333, 0.2244], ["Ga", 0.0, 0.0, 0.2244], ["Ga", 0.1667, 0.3333, 0.2244], ["Ga", 0.3333, 0.6667, 0.2244], ["Ga", 0.3333, 0.1667, 0.2244], ["Ga", 0.5, 0.5, 0.2244], ["Ga", 0.6667, 0.8333, 0.2244], ["Ga", 0.5, 0.0, 0.2244], ["Ga", 0.6667, 0.3333, 0.2244], ["Ga", 0.8333, 0.6667, 0.2244], ["Ga", 0.8333, 0.1667, 0.2244], ["N", 0.1667, 0.6667, 0.2383], ["N", 0.3333, 1.0, 0.2383], ["N", 0.1667, 0.1667, 0.2383], ["N", 0.3333, 0.5, 0.2383], ["N", 0.5, 0.8333, 0.2383], ["N", 0.5, 0.3333, 0.2383], ["N", 0.6667, 0.6667, 0.2383], ["N", 0.8333, 1.0, 0.2383], ["N", 0.6667, 0.1667, 0.2383], ["N", 0.8333, 0.5, 0.2383], ["N", 0.0, 0.8333, 0.2383], ["N", 1.0, 0.3333, 0.2383], ["H", 0.3333, 1.0, 0.2603], ["H", 0.1667, 0.1667, 0.2603], ["H", 0.3333, 0.5, 0.2603], ["H", 0.5, 0.8333, 0.2603], ["H", 0.6667, 0.6667, 0.2603], ["H", 0.6667, 0.1667, 0.2603], ["H", 0.8333, 0.5, 0.2603], ["H", 0.0, 0.8333, 0.2603], ["H", 1.0, 0.3333, 0.2603], ["O", 0.657, 0.3112, 0.9593], ["Sn", 0.3326, 0.8376, 0.9344], ["Sn", 0.2618, 0.3041, 0.7167], ["O", 0.7257, 0.4773, 0.8135], ["Ga", 0.0966, 0.5407, 0.8199], ["O", 0.8409, 0.4921, 0.9062], ["O", 0.8697, 0.7104, 0.8628], ["O", 0.4509, 0.4923, 0.8633], ["O", 0.5345, 0.7833, 0.698], ["O", 0.8477, 0.6704, 0.6451], ["O", 0.707, 0.3977, 0.7], ["O", 0.031, 0.6124, 0.8502], ["O", 0.5833, 0.9322, 0.7431], ["Sn", 0.0104, 0.2044, 0.8946], ["Ga", 0.6865, 0.2063, 0.873], ["O", 0.2698, 0.3406, 0.7574], ["Sn", 0.6125, 0.964, 0.6701], ["O", 0.0108, 0.3602, 0.9164], ["Sn", 0.8384, 0.3556, 0.936], ["Sn", 0.9149, 0.6678, 0.8226], ["O", 0.5109, 0.5984, 0.8047], ["Sn", 0.3369, 0.3606, 0.9354], ["O", 0.5108, 0.989, 0.9595], ["O", 0.4766, 0.322, 0.9134], ["O", 0.3118, 0.4783, 0.6931], ["O", 0.3545, 0.6507, 0.7523], ["O", 0.0903, 0.885, 0.896], ["Sn", 0.1616, 0.0043, 0.9324], ["O", 0.5279, 0.8841, 0.7994], ["O", 0.3508, 0.0722, 0.8], ["Ga", 0.1662, 0.5149, 0.9368], ["Ga", 0.5633, 0.4368, 0.8825], ["Sn", 0.3783, 0.801, 0.7265], ["O", 0.8039, 0.6113, 0.9652], ["O", 0.3377, 0.6314, 0.6459], ["O", 0.8132, 0.1702, 0.9594], ["O", 0.7773, 0.0343, 0.6965], ["O", 0.6527, 0.203, 0.801], ["O", 0.1489, 0.0453, 0.7574], ["Sn", 0.0027, 0.6727, 0.8916], ["Sn", 0.1688, 0.519, 0.673], ["Sn", 0.8647, 0.4672, 0.6724], ["O", 0.415, 0.7329, 0.8524], ["O", 0.1875, 0.8604, 0.9591], ["O", 0.6042, 0.3182, 0.8608], ["Sn", 0.5154, 0.2453, 0.82], ["Sn", 0.3883, 0.6716, 0.794], ["Ga", 0.1328, 0.8987, 0.7347], ["O", 0.0746, 0.8563, 0.8059], ["O", 0.3057, 0.6734, 0.9599], ["O", 0.7924, 0.1317, 0.6457], ["O", 0.3884, 0.2411, 0.7011], ["O", 0.9806, 0.001, 0.6492], ["O", 0.3563, 0.024, 0.9187], ["O", 0.8139, 0.2364, 0.7579], ["O", 0.8393, 0.0251, 0.911], ["Sn", 0.2679, 0.203, 0.7859], ["Sn", 0.6942, 0.6679, 0.9429], ["O", 0.0267, 0.5381, 0.6444], ["O", 0.9718, 0.3691, 0.6877], ["Sn", 0.6952, 0.0544, 0.7778], ["O", 0.3426, 0.1895, 0.959], ["O", 0.2676, 0.8696, 0.7513], ["O", 0.6663, 0.1821, 0.9135], ["O", 0.4563, 0.9784, 0.6973], ["Sn", 0.9572, 0.1724, 0.6728], ["O", 0.9826, 0.5738, 0.7925], ["Sn", 0.4962, 0.6241, 0.6704], ["Sn", 0.3243, 0.9944, 0.6701], ["Sn", 0.9752, 0.8305, 0.6705], ["Sn", 0.5906, 0.9122, 0.8414], ["O", 0.4912, 0.3374, 0.7833], ["O", 0.9533, 0.3494, 0.8129], ["O", 0.6719, 0.8247, 0.8681], ["O", 0.8275, 0.9749, 0.761], ["O", 0.5981, 0.5483, 0.693], ["O", 0.6581, 0.6756, 0.7454], ["Sn", 0.7165, 0.8682, 0.7265], ["Sn", 0.5405, 0.3593, 0.6735], ["O", 0.9523, 0.7897, 0.7467], ["O", 0.1737, 0.1894, 0.9136], ["O", 0.3899, 0.1729, 0.6469], ["O", 0.0278, 0.0063, 0.9599], ["O", 0.4745, 0.9732, 0.6433], ["O", 0.6901, 0.3603, 0.6451], ["Sn", 0.4734, 0.6659, 0.8867], ["O", 0.604, 0.601, 0.9043], ["O", 0.2484, 0.7288, 0.8067], ["O", 0.5031, 0.5132, 0.9604], ["O", 0.3164, 0.5133, 0.9126], ["O", 0.8612, 0.784, 0.9196], ["O", 0.1945, 0.3747, 0.9606], ["O", 0.5031, 0.8395, 0.9132], ["O", 0.1709, 0.6727, 0.9122], ["Sn", 0.7804, 0.6186, 0.7218], ["O", 0.1194, 0.3271, 0.6475], ["O", 0.0578, 0.12, 0.8019], ["O", 0.5496, 0.0575, 0.8537], ["O", 0.2398, 0.4951, 0.815], ["O", 0.2309, 0.6941, 0.6961], ["O", 0.1548, 0.9432, 0.696], ["Ga", 0.298, 0.4038, 0.8403], ["O", 0.9783, 0.0528, 0.8629], ["Sn", 0.8184, 0.3825, 0.7839], ["Sn", 0.9596, 0.9227, 0.781], ["Ga", 0.5032, 0.1894, 0.9347], ["O", 0.8242, 0.8083, 0.6992], ["O", 0.7747, 0.0319, 0.817], ["Sn", 0.6786, 0.9958, 0.9357], ["O", 0.6729, 0.8313, 0.96], ["O", 0.8064, 0.7446, 0.8006], ["O", 0.4828, 0.4688, 0.6439], ["O", 0.6285, 0.8102, 0.6462], ["O", 0.7481, 0.495, 0.7565], ["O", 0.0744, 0.1705, 0.7038], ["O", 0.8531, 0.2112, 0.8672], ["Ga", 0.247, 0.8821, 0.7933], ["Sn", 0.6357, 0.5546, 0.7833], ["O", 0.0017, 0.49, 0.9609], ["Sn", 0.8635, 0.8728, 0.8831], ["Sn", 0.9601, 0.1877, 0.8313], ["O", 0.1594, 0.8676, 0.6447], ["O", 0.1245, 0.3187, 0.8585], ["O", 0.9426, 0.6494, 0.6951], ["O", 0.3314, 0.2646, 0.8278]]}, "definitions": "The barrier for holes is the channel's valence edge less the insulator's, and that for electrons is the insulator's conduction edge less the channel's. By our own rule, the glass's valence edge passes over one filled level for every 20 anions, which in oxides usually puts it 0.2 to 0.7 eV under the highest, and with nitrogen can put it further. Its conduction edge passes over up to as many empty levels that are spread over fewer than ten atoms.", "notes_on_the_results": {"known_limit": "Against 12 measured cases on GaN and SiC, ten of this method's conduction edges were within about 0.8 eV, as often high as low. MgO's was about 3 eV too low, and that of an oxide of Al and Ti 1.5 eV too high. So a change in the barrier for electrons between insulators was no better than predicting none. "}, "run_times": ["r²SCAN and HSE06 on the channel's crystal (4 atoms): 11 s on 16 vCPUs (Intel Xeon).", "melt, quench and vibrations of the glass with PET-MAD, 6 runs (116 atoms): 1,945 to 2,359 s each on 4 vCPUs (AMD EPYC, Intel Xeon).", "r²SCAN relaxation of the glass in the DFT code, 6 runs (116 atoms): 123 to 520 s each on 16 vCPUs (AMD EPYC, Intel Xeon).", "levels of the glass in the DFT code, once with HSE06 and twice with dielectric-dependent PBE0, 6 runs (116 atoms): 634 to 884 s each on 16 vCPUs (Intel Xeon).", "melt and quench of the insulator on the channel with PET-MAD, 10 runs (293 atoms): 682 to 1,850 s each on 16 vCPUs (AMD EPYC, Intel Xeon).", "r²SCAN relaxation of the stack in the DFT code, 10 runs (383 atoms): 362 to 618 s each on 16 vCPUs (AMD EPYC, Intel Xeon)."]}